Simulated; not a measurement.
{"formula": "Li6O(PO4)Cl", "space_group": "F-43m", "property": "relaxed structure and formation energy", "method": {"name": "r²SCAN", "program": "dft", "known_error": "On oxides and halides in our tests, it missed measured formation enthalpies by 0.07 eV per atom and volumes by 1% on average. Its competing phases and elements may have used any of our builds. Put on one zero, their energies agreed within 0.13 meV per atom in nine of ten, but about one magnetic run in fifty ended in another state."}, "notes": ["The hull is built from a list of measured and predicted phases of these elements, in the same method. Most of those were relaxed by a learned potential and then loosely by DFT, which in a few left the potential's cell as it was.", "A label such as O1 counts that element's sites, in the structure's order.", "The formation energy is relative to bcc Li, black P (measured enthalpies usually start from red P or else from white P, which lies higher), O₂ molecules and Cl₂ molecules.", "Our list of phases has no other structure of this formula, so none was compared.", "The gap in r²SCAN is typically 20 to 30% too narrow, by our tests."], "caution": "Some of these results are doubtful; see the notes after them.", "values": {"formation_energy_eV_per_atom": -2.363, "energy_above_hull_meV_per_atom": 5, "cohesive_energy_eV_per_atom": 4.54, "band_gap_eV": 6.31, "gap_is_direct": true, "least_direct_gap_eV": 6.31, "density_g_per_cm3": 2.26, "volume_Å3_per_atom": 10.63, "magnetic_order": "none", "dimensions_of_bonding": 3, "is_polar": false, "nearest_neighbours_Å": {"P–O": 1.54, "Li–O": 1.92, "Li–Cl": 2.9}, "neighbours": {"Li": "3 O (1 at 1.92 and 2 at 1.94 Å), 4 Li at 2.71 Å and 2 Cl at 2.90 Å [distorted LiO₃Cl₂ trigonal bipyramid]", "P": "4 O at 1.54 Å", "O1": "6 Li at 1.92 Å", "O2": "1 P at 1.54 Å and 3 Li at 1.94 Å", "Cl": "12 Li at 2.90 Å"}, "shortest_distances_of_other_pairs_Å": {"Li–P": 2.9}, "lowest_mixture_of_other_formulas": [{"formula": "Li3PO4", "space_group": "Pmn2_1", "share_of_atoms": 0.615, "formation_energy_eV_per_atom": -2.588, "structure_is_from": "the Materials Project"}, {"formula": "Li2O", "space_group": "Fm-3m", "share_of_atoms": 0.231, "formation_energy_eV_per_atom": -1.982, "structure_is_from": "the Materials Project"}, {"formula": "LiCl", "space_group": "Fm-3m", "share_of_atoms": 0.154, "formation_energy_eV_per_atom": -2.071, "structure_is_from": "the Materials Project"}], "energy_above_that_mixture_meV_per_atom": 5}, "structure": {"cell": {"a": 8.207}, "sites": [["Li", "24f", 0.2334, 0, 0], ["P", "4c", 0.25, 0.25, 0.25], ["O", "4a", 0, 0, 0], ["O", "16e", 0.3586, 0.3586, 0.3586], ["Cl", "4d", 0.75, 0.75, 0.75]], "relaxed_in": "r²SCAN", "before_relaxation": {"source": "a calculated one from the Materials Project", "space_group": "F-43m", "cell": {"a": 8.338}, "sites": [["Li", "24f", 0.2328, 0, 0], ["P", "4c", 0.25, 0.25, 0.25], ["O", "4a", 0, 0, 0], ["O", "16e", 0.358, 0.358, 0.358], ["Cl", "4d", 0.75, 0.75, 0.75]]}}, "notes_on_the_results": {"notes": ["A learned potential took the relaxation's first steps, and DFT finished it. Its relaxation looked for no distortion of lower symmetry, except any that an order of spins or orbitals brings. A separate calculation of its harmonic phonons, in the same method, gave an imaginary mode. That may mean that the crystal would distort at 0 K. These values are for the structure as given.", "Through its 3 O and 2 Cl, Li shares edges with 8 Li, and corners with 15 Li (Li–O/Cl–Li 90 to 180°) and 2 P. Through its 4 O, P shares corners with 12 Li.", "The relaxed crystal is itself among the listed phases, one from the Materials Project, and the Materials Project or the COD lists a sample in its space group.", "No moments survive from a start with parallel spins.", "The band gap is direct, at Γ."]}, "run_times": {"relaxation_and_ground_state": ["r²SCAN single point (13 atoms, 4×4×4 k-mesh, spin-polarised): 9 s on 4 vCPUs (AMD EPYC).", "r²SCAN relaxation, 2 runs (13 atoms): 9 s (4×4×4 k-mesh, 6 steps) and 10 s (7×7×7 k-mesh, 2 steps) on 4 vCPUs (AMD EPYC).", "r²SCAN single point with band energies, 2 runs (13 atoms, 4×4×4 k-mesh): 6 s (bands at 2 k-points) and 7 s (bands at 32 k-points) on 4 vCPUs (AMD EPYC).", "Together these used 2.7 vCPU-minutes."]}}